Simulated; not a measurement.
{"formula": "Er7FeI12", "space_group": "R-3", "property": "magnetic ground state among collinear orders", "method": {"name": "r²SCAN+rVV10", "program": "our DFT code", "known_error": "On insulators without a U in our tests, it told rightly whether a magnet has a net moment or is an antiferromagnet in 124 of 135, missed measured ordered moments by 0.4 μB on average, and gave an order to 9 of 22 that really have none. Its competing phases and elements may have used one too. Put on one zero, their energies agreed within 0.13 meV per atom in nine of ten, but about one magnetic run in fifty ended in another state."}, "notes": ["The moments are spins alone, and a site's is that within a sphere whose radius is about 0.4 of its atom's shortest bond.", "A label such as Er2 counts that element's sites, in the structure's order.", "Er is calculated as trivalent, with its 4f electrons held in the core, so their moment and levels are left out. Its PAW file is pslibrary's, regenerated with an added f projector that was set by agreement with VASP.", "The ground state leaves out spin–orbit coupling, which may narrow or close its gap.", "Without a U, the gap in r²SCAN+rVV10 of a compound with moments on an open d shell can be several times too narrow."], "caution": "Some of these results are doubtful; see the notes after them.", "structure": {"cell": {"a": 15.222, "c": 10.556}, "sites": [["Er", "3a", 0, 0, 0], ["Er", "18f", 0.0431, 0.1555, 0.3653], ["Fe", "3b", 0, 0, 0.5], ["I", "18f", 0.0166, 0.5868, 0.1607], ["I", "18f", 0.0507, 0.1805, 0.8378]], "relaxed_in": "r²SCAN+rVV10", "starting_structure": "a calculated one from the Materials Project"}, "values": {"magnetic_order_without_4f_moments": "ferrimagnetic", "kind_of_order_is_decided_in_this_method": false, "net_moment_without_4f_moments_μB_per_formula_unit": 1.0, "magnetisation_without_4f_moments_T": 0.017, "site_moments_without_4f_moments_μB": {"Er2": 0.06, "Fe": -0.47}, "list_of_orders": [{"order": "spins opposed in 2/3 of the Fe–Fe pairs at 9.47 Å", "energy_meV_per_magnetic_atom": -1.5}, {"order": "spins opposed in 1/3 of the Fe–Fe pairs at 9.47 Å", "energy_meV_per_magnetic_atom": -1.0}, {"order": "spins opposed in all of the Fe–Fe pairs at 9.47 Å", "energy_meV_per_magnetic_atom": -1.0}, {"order": "parallel spins on Fe", "energy_meV_per_magnetic_atom": 0}]}, "ground_state": {"method": "r²SCAN+rVV10", "program": "our DFT code", "energy_above_hull_meV_per_atom": 0}, "notes_on_the_results": {"notes": ["By their coarse meshes of k-points, the list's energies can be several meV off.", "The magnetic order is undecided, since the lowest states are too close to rank with confidence. One of them has opposed spins and no net moment, and the values are for another. The largest moments, on Fe, are outweighed by an opposed spin that is spread over the other atoms and between them.", "This is the lowest state found from ten collinear starts. The list's distances and energies, per Fe, are from rougher runs with fewer k-points, on the structure to which parallel spins first relaxed. With the two compared states relaxed and with the full k-points, the best other state whose large spins aren't parallel lies 0.2 meV per Fe higher. The gap depends on the order: in r²SCAN+rVV10 and on the same k-points, another state, with opposed spins and no net moment, has a gap that is 0.07 eV wider. The list leaves out the state without moments, which lies at +145.", "Parallel spins gain 12.0 meV per Fe on leaving the crystal's symmetry, under which the electrons share a degenerate level's orbitals equally. That comes from filling some of those orbitals rather than others, together with the distortion, and mostly from the filling if the atoms hardly move.", "A distortion to a lower symmetry strains the crystal by up to 0.3% and shifts atoms by up to 0.06 Å, which is averaged out in the structure that is given.", "Its bands and formation energy have no values with spin–orbit coupling, since VASP, which has to add it for this crystal, doesn't find our DFT code's moments in r²SCAN."]}}